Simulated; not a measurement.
{"formula": "SrY2F8", "space_group": "C2/m", "property": "spin–orbit splittings at the band edges", "method": {"name": "r²SCAN with spin–orbit coupling", "program": "dft", "known_error": "In our tests on 11 semiconductors with no atom heavier than tellurium, r²SCAN's split-off energies were typically 5% under the measured ones (in Carrier and Wei, arXiv:cond-mat/0403409), while its gaps are usually too narrow, and its spin splittings have had only one test against measurement (Sakano et al., arXiv:1205.3005)."}, "notes": ["The bands, and so the gap, were made self-consistent with spin–orbit coupling, with no atom moved.", "The crystal has an inversion, which with time reversal keeps every level twofold, so no band's spins are split.", "Coordinates of k are in the reciprocal axes of the conventional cell.", "The remaining notes are on the crystal's structure and ground state.", "The gap of a halide in r²SCAN is typically 25 to 35% too narrow, by our tests."], "structure": {"cell": {"a": 6.891, "b": 10.237, "c": 4.203, "beta": 101.83}, "sites": [["Sr", "2a", 0, 0, 0], ["Y", "4h", 0, 0.3219, 0.5], ["F", "4g", 0, 0.2472, 0], ["F", "4i", 0.3794, 0, 0.2063], ["F", "8j", 0.1887, 0.1354, 0.5723]], "relaxed_in": "r²SCAN", "starting_structure": "a calculated one, made by putting other elements into a structure from the Materials Project or the Crystallography Open Database and relaxing it with the learned potential PET-OMat"}, "values": {"r²SCAN_gap_without_the_coupling_eV": 7.9, "r²SCAN_gap_with_the_coupling_eV": 7.9, "valence_top_at": "zone-boundary point k = (0, 1, 0.5)", "conduction_bottom_at": "Γ", "valence_spin_splitting_meV": 0, "valence_spin_splitting_coefficient_α_eV_Å": 0, "conduction_spin_splitting_meV": 0, "conduction_spin_splitting_coefficient_α_eV_Å": 0}, "ground_state": {"method": "r²SCAN", "program": "dft", "energy_above_hull_meV_per_atom": 22, "magnetic_order": "none"}, "notes_on_the_results": {"notes": ["Without the coupling, neither edge is a threefold level that lies clear of the other bands, so no split-off energy is given."]}, "run_times": {"this_property": ["r²SCAN+SOC single point with band energies (11 atoms, 80 k-points, with a search for the band edges over many further k-points): 9 s on 16 vCPUs (AMD EPYC)."]}}